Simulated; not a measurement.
{"formula": "Rb2Ca(CO3)2", "space_group": "R-3m", "property": "band gap", "method": {"name": "HSE06, without phonons or spin–orbit coupling, but for the values that name the coupling", "program": "dft"}, "structure": {"cell": {"a": 5.497, "c": 18.477}, "sites": [["Rb", "6c", 0, 0, 0.2105], ["Ca", "3a", 0, 0, 0], ["C", "6c", 0, 0, 0.4073], ["O", "18h", 0.1355, 0.8645, 0.5923]], "relaxed_in": "r²SCAN", "starting_structure": "a calculated one, made by putting other elements into a structure from the Materials Project or the Crystallography Open Database and relaxing it with the learned potential PET-OMat"}, "values": {"band_gap_eV": 6.38, "gap_type": "direct", "valence_top_at": "Γ", "conduction_bottom_at": "Γ", "least_direct_gap_eV": 6.38, "band_gap_with_spin_orbit_eV": 6.38}, "ground_state": {"method": "r²SCAN", "program": "dft", "energy_above_hull_meV_per_atom": 0, "band_gap_eV": 5.23, "magnetic_order": "none"}, "notes_on_the_results": {"notes": ["Spin–orbit coupling doesn't change the gap in r²SCAN on this structure, and so is taken not to change HSE06's."], "on_the_method": {"known_error": "In our tests on 19 crystals other than halides to which it gave over 6 eV, HSE06 missed the measured gap, mostly an edge of absorption, by 0.65 eV on average, and was usually too narrow."}}, "run_times": {"this_property": ["HSE06 single point with band energies (11 atoms, 36 k-points, bands at 3 k-points): 10 s on 16 vCPUs (AMD EPYC).", "r²SCAN+SOC single point with band energies (11 atoms, 108 k-points, with a search for the band edges over many further k-points): 8 s on 16 vCPUs (AMD EPYC).", "Together these used 4.8 vCPU-minutes.", "Of these, the runs added for a study of the band edges with spin–orbit coupling (methods run: r²SCAN+SOC) used 2.1 vCPU-minutes.", "A calculation may also rest on runs that weren't added for it."]}}